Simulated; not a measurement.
{"formula": "Ba5Mo2O10", "space_group": "Cc", "property": "a calculation that gave no result", "of": {"calculation": "the electrons' response", "settings": {"functional": "hse06"}}, "method": {"name": "the electrons' response in HSE06, for the crystal as relaxed in r²SCAN+U (U = 2.7 eV on Mo)", "program": "dft"}, "notes": ["The remaining notes are on the crystal's structure and ground state.", "The gap in r²SCAN+U may be too narrow, but a U on Mo or W can also open a gap in a crystal that is really a metal.", "r²SCAN+U can choose the wrong magnetic order, or give one to a crystal that really has none.", "A U can give moments to a compound with one d electron that really has none, as it does the metal SrVO₃, and VO₂, whose ions really pair."], "caution": "The crystal's structure or ground state is in some doubt; see the notes after the results.", "structure": {"cell": {"a": 6.073, "b": 10.513, "c": 17.877, "beta": 90.46}, "sites": [["Ba", "4a", 0, 0, 0], ["Ba", "4a", 0.0042, -0.0027, 0.2283], ["Ba", "4a", 0.0137, 0.3365, 0.1156], ["Ba", "4a", 0.0079, 0.3164, 0.8825], ["Ba", "4a", 0.0249, 0.3458, 0.3451], ["Mo", "4a", 0.0117, 0.333, 0.5349], ["Mo", "4a", 0.4984, 0.1658, 0.1919], ["O", "4a", 0.2181, 0.4185, 0.6145], ["O", "4a", 0.2468, 0.2428, 0.4948], ["O", "4a", 0.234, 0.2732, 0.7454], ["O", "4a", 0.2493, 0.231, 0.2424], ["O", "4a", 0.2805, 0.098, 0.1085], ["O", "4a", 0.3033, 0.2594, 0.9726], ["O", "4a", 0.431, 0.4283, 0.364], ["O", "4a", 0.4908, 0.3153, 0.1175], ["O", "4a", 0.461, 0.0068, 0.2458], ["O", "4a", 0.4877, 0.0174, 0.9799]], "relaxed_in": "r²SCAN+U (U = 2.7 eV on Mo)", "starting_structure": "a guess, made by putting other elements into another crystal's structure, and relaxing or resizing it with learned potentials"}, "ground_state": {"method": "r²SCAN+U", "program": "dft", "energy_above_hull_meV_per_atom": 30, "magnetic_order": "antiferromagnetic"}, "notes_on_the_results": {"notes": ["It was stopped before it finished.", "The remaining notes are on the crystal's structure and ground state.", "A U works against bonds between atoms of Mo or W, and favours moments in their place. In this crystal, atoms of Mo or W have moments, and their polyhedra share edges or faces. Not all such neighbours really bond. But if these do, their moments, their couplings and the gap may be false, and a form with shorter bonds may be more stable. An oxide may also seem much more stable than it is: of 36 with such moments, the U lowered the energy above the hull in 28, and by over 100 meV per atom in 11."]}, "run_times": {"this_calculation": ["HSE06 single point (68 atoms, 6 k-points, spin-polarised): 77 min on 16 vCPUs (Intel Xeon).", "HSE06 DFPT permittivity and Born charges with their ground state, unfinished (68 atoms, 6 k-points, spin-polarised): 10 h on 32 vCPUs (Intel Xeon).", "Together these used 343 vCPU-hours."]}}